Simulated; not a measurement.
{"formula": "ScB2C2", "space_group": "Pbam", "property": "surface energy and work function", "of": {"face": "(0 0 1)", "termination": "half a plane of Sc, with B2C2 at 1.72 Å beneath it as cut"}, "method": {"name": "r²SCAN on a slab", "program": "dft", "known_error": "In our r²SCAN tests, work functions were 0.2 eV too low on average and up to 0.7 (37 faces of 16 crystals), and five elements' mean surface energies within 21% of measurement; compounds' are untested."}, "notes": ["The surface stress is rough: in our test on one face of a metal, it went from 0.8 to 1.9 N/m with the mesh and the thickness.", "The cut leaves half of one plane on each side, and a face that ends in a whole plane can have very different values.", "The cut breaks 29.9 Sc–B (2.52 to 2.55 Å) and 22.4 Sc–C (2.42 to 2.53 Å) bonds per nm², for the two new faces together.", "The slab is bare and stoichiometric. A learned potential (PET-OMat) chose its cut and starting positions, from which r²SCAN relaxed it. A reconstruction may have been missed, and no other thickness was tried."], "values": {"surface_energy_J_per_m2": 2.04, "work_function_eV": 3.03, "tensile_surface_stress_averaged_over_directions_N_per_m": 0.8, "outer_atoms_move_out_from_slab_middle_A": {"Sc": -0.21}}, "structure": {"cell": {"a": 5.266, "b": 10.171, "c": 3.446}, "sites": [["Sc", "4g", 0.1384, 0.1484, 0], ["B", "4h", 0.0131, 0.6888, 0.5], ["B", "4h", 0.1439, 0.9646, 0.5], ["C", "4h", 0.1074, 0.5447, 0.5], ["C", "4h", 0.2026, 0.8091, 0.5]], "relaxed_in": "r²SCAN", "starting_structure": "a calculated one from the Materials Project", "slab": {"atoms": 60, "thickness_A": 10.3, "surface_cell": {"a": 5.27, "b": 10.17, "gamma": 90.0}}}, "ground_state": {"method": "r²SCAN", "program": "dft", "energy_above_hull_meV_per_atom": 4, "magnetic_order": "none"}, "notes_on_the_results": {"notes": ["Another cut of this face gives 2.24 J/m², as the mean of its two sides."]}, "run_times": {"this_property": ["The learned potential PET-OMat, first guess at the structure, which DFT may not use (20 atoms): 8 s on 4 vCPUs (Intel Xeon).", "The learned potential PET-OMat, screening and relaxations of candidate slabs, 4 runs: from 84 s (at most 112 atoms, 1 face) to 7.2 min (at most 112 atoms, 14 faces) on 16 vCPUs (AMD EPYC), summing to 16 min.", "r²SCAN relaxation in a fixed cell, 5 runs (cell with vacuum): from 16 s (20 atoms, 77 k-points, 6 steps) to 69 s (60 atoms, 28 k-points, 7 steps) on 16 vCPUs (AMD EPYC), summing to 3.9 min.", "r²SCAN single point, 9 runs: from 18 s (20 atoms, 1,248 k-points) to 67 s (40 atoms, 96 k-points, cell with vacuum) on 16 vCPUs (AMD EPYC), summing to 6.0 min.", "Together these used 7.0 vCPU-hours.", "These runs were for 5 cuts of its faces together."]}}